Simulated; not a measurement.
{"formula": "Tl2Hg2ZrI6", "space_group": "C2/m", "property": "Bader charges", "method": {"name": "r²SCAN+rVV10, with Bader's analysis of the density", "program": "our DFT code", "known_error": "In our tests on over 100 crystals, our DFT code's and VASP's mean charges of an element differed by 0.01 e in the median, and by about 0.3 e at most, in perchlorates, where our DFT code's match a calculation with all the electrons."}, "notes": ["A Bader charge is not an oxidation state: in a salt it's usually smaller, and in an alloy it also counts how the atoms share the space.", "Our own script averages the atoms' charges, and gives any maximum of the density on a bond between two like atoms of a non-metal or metalloid to those atoms.", "The values leave out spin–orbit coupling.", "The remaining notes are on the crystal's structure and ground state.", "The gap of a halide in r²SCAN+rVV10 is typically 25 to 35% too narrow, by our tests.", "With spin–orbit coupling a gap in r²SCAN+rVV10 is usually too narrow, so it needn't be nearer the real one than the gap without."], "caution": "The crystal's structure or ground state is in some doubt; see the notes after the results.", "structure": {"cell": {"a": 7.51, "b": 15.753, "c": 8.514, "beta": 119.18}, "sites": [["Tl", "4g", 0, 0.3193, 0], ["Hg", "4h", 0, 0.1816, 0.5], ["Zr", "2a", 0, 0, 0], ["I", "4i", 0.212, 0, 0.7955], ["I", "8j", 0.2643, 0.1283, 0.2385]], "relaxed_in": "r²SCAN+rVV10", "starting_structure": "a calculated one from the Alexandria database"}, "values": {"mean_charges_e": {"Tl": 0.61, "Hg": -0.01, "Zr": 2.0, "I": -0.53}, "mean_basin_volumes_Å3": {"Tl": 33.1, "Hg": 40.4, "Zr": 14.4, "I": 45.6}}, "ground_state": {"method": "r²SCAN+rVV10", "program": "our DFT code", "energy_above_hull_meV_per_atom": 98, "magnetic_order": "none"}, "notes_on_the_results": {"notes": ["The remaining notes are on the crystal's structure and ground state.", "The crystal's relaxation moved far from the starting structure.", "The crystal's strongest bonds, judged by their lengths, formed layers before its relaxation, and now form a three-dimensional network."]}, "run_times": {"this_property": ["Our DFT code, r²SCAN+rVV10 single point with Bader charges (11 atoms, 108 k-points): 25 s on 16 vCPUs (Intel Xeon)."]}}